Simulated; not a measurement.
{"formula": "Pr3Si6N11", "space_group": "P4bm", "property": "band gap", "method": {"name": "HSE06, without phonons or spin–orbit coupling", "program": "our DFT code"}, "notes": ["Real 4f levels can lie within the gap, and absorb light below it.", "The remaining notes are on the crystal's structure and ground state.", "Pr is calculated as trivalent, with its 4f electrons held in the core, so their moment and levels are left out. Its PAW file is pslibrary's, regenerated with an added f projector that was set by agreement with VASP."], "values": {"band_gap_eV": 4.07, "gap_type": "direct", "valence_top_at": "Z", "conduction_bottom_at": "Z", "least_direct_gap_eV": 4.07}, "structure": {"cell": {"a": 10.131, "c": 4.861}, "sites": [["Pr", "2a", 0, 0, 0], ["Pr", "4c", 0.1817, 0.6817, 0.0173], ["Si", "4c", 0.383, 0.883, 0.0502], ["Si", "8d", 0.0788, 0.2093, 0.5404], ["N", "2b", 0.5, 0, 0.0774], ["N", "4c", 0.3464, 0.8464, 0.7046], ["N", "8d", 0.0754, 0.2312, 0.188], ["N", "8d", 0.0797, 0.8211, 0.6489]], "relaxed_in": "r²SCAN", "starting_structure": "a measured one from the Crystallography Open Database"}, "ground_state": {"method": "r²SCAN", "program": "our DFT code", "energy_above_hull_meV_per_atom": 0, "band_gap_eV": 3.35, "magnetic_order_without_4f_moments": "none"}, "notes_on_the_results": {"on_the_method": {"known_error": "In our tests on crystals other than halides to which it gave 4 to 6 eV, HSE06 missed 14 measured band gaps by 0.4 eV on average, nearly always too narrow, and 28 edges of absorption by as much, either way."}}, "run_times": {"this_property": ["Our DFT code, HSE06 single point with band energies (40 atoms, 12 k-points, bands at 3 k-points): 2.6 min on 16 vCPUs (AMD EPYC)."]}}